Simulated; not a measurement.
{"subject": "A step of wet etching: the Si–H bond of Si(SiH₃)(SnH₃)(OH)–H, attacked in water by peracetic acid, as an oxidant, with 3 further water molecules", "context": "The cluster is a free molecule that stands for one site of SiGeSn, with no lattice to hold it. The etchant is met in mixtures of HF, H₂O₂ and acetic acid. Clusters and etchants are crossed systematically, so this needn't be a workable etch, and one step's rate isn't a film's etch rate.", "cluster_smiles": "O[Si:1]([SiH3])([SnH3])[H:2]", "etchant_smiles": "[OH:3][O:4]C(C)=O", "numbered_atoms": "1 is the centre, 2 leaves it, and 3 or an atom like it attacks, and parts from 4. Protons on N, O, S and halogens are free to move, so the names are of the starting forms.", "total_charge": 0, "method": {"search": "A learned potential (OrbMol-v2), with a correction for the solvent that we fitted to DFT, searched at random for the complexes, intermediates and saddles, with protons passing directly or by way of the other molecules. It kept only paths on which the named etchant breaks the named bond, though a water may bind the centre too, and which leave the cluster's other bonds whole. So an attack by another of the molecules, on another bond or on a capping group may be faster. Most of that search ran on a quicker network that we taught to copy the potential, which then refined the lowest. A further search sought only a 1,2-shift, in which the oxidant's O binds one end of the bond, and the other end moves on to it as the oxidant splits. All structures are closed shells, so no path by way of radicals, or of the solid's own electrons and holes, was searched.", "structures_and_vibrations": "B3LYP-D4 in PySCF, in a C-PCM continuum of water with SMD's radii (but at least 2 Å for metals), then converged the lowest candidates, followed each saddle downhill to both its ends by relaxations in short steps, and gave the vibrations, by differences of its forces. Its basis is def2-SVP on H to F, and def2-TZVP on heavier atoms without the main groups' f functions, with diffuse functions on N, chalcogens and halogens. Every structure, vibration and energy here is from DFT or beyond. ", "energies": "Final energies are single points by PySCF, in the def2-TZVPD basis with density fitting, in SMD's continuum of water at 25 °C, with SMD18's radii for Br and I and at least 2 Å for each metal. Elements past Kr have def2's scalar-relativistic core potentials, and there is no other relativity, no spin–orbit coupling and no counterpoise correction. The second continuum is C-PCM, with 1.2 times the van der Waals radii (1.32 Å for H, and at least 2.4 Å for metals) and no surface tensions. The values in a vacuum are on the same structures. There most ions with two or more negative charges don't bind their last electrons, which only the basis holds in. CCSD(T) is a composite estimate of its basis limit in a vacuum, with ωB97M-V's solvation energy added: Hartree–Fock in quadruple zeta, MP2's correlation extrapolated from triple and quadruple zeta (both by PySCF), and Psi4's DLPNO-CCSD(T) less its local MP2 in triple zeta, with its normal cut-offs, but for a tight one on pairs and looser ones on triples. The bases are jun-cc-pV(n+d)Z for H, B to F and Al to Cl, cc-pwCVnZ for the d block, and aug-cc-pwCVnZ less its highest diffuse shell for the heavier p block, with core potentials from Cu on. The d block's outer cores and the heavier p block's d shells are correlated, and other cores are frozen. On 14 small reactions of ours, the local approximation was 0.014 eV (0.6% of their mean size) from canonical CCSD(T) on average, and at most 0.04 eV (3%), and bound every complex a little too weakly.", "charges_and_bond_orders": "Charges, Wiberg's bond orders (both in intrinsic atomic orbitals) and frontier levels are ωB97M-V's in SMD. Atoms are numbered by their lines in that point's own structure, and angles are in degrees.", "free_energies": "A free energy adds to each method's energy the zero-point and thermal terms of a rigid rotor and harmonic oscillator, with Grimme's free-rotor entropy for soft modes, at 1 mol/L. Each state is the lowest arrangement that was found for it, with no symmetry number or entropy of conformers, so values are for one bond. Changes of conformer and of hydrogen bonds, the moves of protons away from an intermediate's centre or within the reactants' and products' complexes, and a metal's uptake of water are all taken to be fast.", "barriers_and_rates": "The barrier is the largest rise in free energy along the path, from the separate reactants, their complex, or any intermediate that is reached before that rise's top. B3LYP-D4, with estimated thermal terms, judges which minima off the path are so reached. But where such a minimum seemed deep enough to raise the barrier, and its way in lay within about 30 kJ/mol of that top, ωB97M-V at 25 °C settles it for all methods. Every method's barrier is along the path that is lowest by ωB97M-V, which needn't be its own lowest. Rates are Eyring's, with no tunnelling or recrossing. The continuum is that of pure water at 25 °C at every temperature, which is a rough stand-in for a hot or concentrated bath, and its own entropy is counted in the energy. Bringing molecules together costs a gas's entropy here, so a barrier from the separate reactants probably grows too fast with temperature, by roughly 15 kJ/mol in 100 K, and these rates give no reliable activation energy."}, "known_errors": "These calculations missed their check against measurements, in every method. On 31 measured rates of molecules in water, ωB97M-V's barriers are 13 kJ/mol (17%) off on average, which is over a hundredfold in rate. It orders 49 of 53 clearly different pairs of molecules' rates rightly, but its differences are about as far off as the measured ones are large. Against 19 etch rates of Si, Ge and their compounds, each taken as one site's barrier, it's 27 kJ/mol (30%) off, and orders only 16 of 21 clear pairs rightly, so it doesn't predict selectivities. Its 22 activation energies are 30 kJ/mol (51%) too low on average. No molecule tested an oxidation, fluoride's attack on Si, or any bond of Si or Ge but Si–O, and nothing tested HfO₂, ZrO₂, a low-k film or any III–V compound but AlN. For Si–Si and Si–H bonds, ωB97M-V's barriers are 4 kJ/mol (5%) off on average against five etch rates of silicon, in baths with no oxidant. In our oxidations by peroxides, ωB97M-V is on average 14 kJ/mol (about 12% of the barrier) above CCSD(T) at 100 highest saddles whose O–O is over 1.7 Å, by up to 49, but on average level with it at 292 shorter ones. So a barrier with a long O–O is probably too high, and its choice between two mechanisms with unlike O–O lengths is unreliable. The products' complex is the lowest oxidised form that was found, which may lie further steps beyond the last saddle. In our own tests, three new searches in place of the one, with an earlier and less thorough way of following them up, moved 102 barriers by 4 kJ/mol (6%) on average, 13 of them by over 10, and by at most 26. Converging and vibrating the structures again in a triple-zeta basis on every atom moved 21 smaller cases' barriers by 1.2 kJ/mol (1.4%) on average, and by at most 4. The forces leave out the grid's response. Adding it, on a finer grid, moved 34 structures' free energies by 0.3 kJ/mol on average (0.4% of a typical barrier), and by at most 3.", "separate_reactants": {"about": "The zero of every level is the cluster alone at 1 mol/L, and the etchant together with its waters at 1 mol/L, each in the continuum.", "cluster": {"centre": "Si2", "centre's_charge": 0.63, "centre's_neighbours": [{"atoms": "Si2–H6", "group": "H, which leaves", "length_ang": 1.486, "bond_order": 0.93, "charge": -0.14}, {"atoms": "Si2–O1", "group": "OH", "length_ang": 1.676, "bond_order": 0.74, "charge": -0.91, "hydrogen_bonds_accepted": 0, "angle_from_the_leaving_atom": 104}, {"atoms": "Si2–Si3", "group": "SiH₃", "length_ang": 2.353, "bond_order": 0.96, "charge": 0.35, "angle_from_the_leaving_atom": 110}, {"atoms": "Si2–Sn4", "group": "SnH₃", "length_ang": 2.593, "bond_order": 0.93, "charge": 0.49, "angle_from_the_leaving_atom": 109}], "highest_filled_eV": -8.923, "lowest_empty_eV": 0.758}, "etchant_with_its_waters": {"molecules": "C₂H₄O₃ + 3 H₂O", "highest_filled_eV": -11.032}}, "mechanism": "oxidation in several steps", "lowest_path_found": [{"point": "the reactants' complex", "molecules": "C₂H₄O₃ + Si₂SnH₈O + 3 H₂O", "free_energy_at_25_C_kJ_per_mol": {"ωB97M-V": 15.3, "PBE0-D3(BJ)": 13.4, "r²SCAN-D4": 14.9, "LC-ωPBE-D3(BJ)": 13.6, "ωB97M-V in C-PCM": 25.2}, "energy_without_thermal_terms_by_ωB97M-V_kJ_per_mol": -44.8, "centre": "Si2", "centre's_charge": 0.61, "centre's_neighbours": [{"atoms": "Si2–H5", "group": "H, which leaves", "length_ang": 1.493, "bond_order": 0.9, "charge": -0.16}, {"atoms": "Si2–O1", "group": "OH", "length_ang": 1.666, "bond_order": 0.75, "charge": -0.89, "hydrogen_bonds_accepted": 1, "angle_from_the_leaving_atom": 110}, {"atoms": "Si2–Si3", "group": "SiH₃", "length_ang": 2.348, "bond_order": 0.98, "charge": 0.37, "angle_from_the_leaving_atom": 108}, {"atoms": "Si2–Sn4", "group": "SnH₃", "length_ang": 2.593, "bond_order": 0.94, "charge": 0.49, "angle_from_the_leaving_atom": 108}], "imaginary_modes_counted_as_real_per_cm": ["26i"]}, {"point": "saddle 1", "what": "Between the two ends of its descents, Si2–O6 forms, H21 moves from O6 to O12 and H27 moves from O12 to O13.", "unstable_mode_per_cm": "533i", "that_mode_mostly_changes": ["O12–H27", "O13–H27"], "free_energy_at_25_C_kJ_per_mol": {"ωB97M-V": 65.5, "PBE0-D3(BJ)": 63.3, "r²SCAN-D4": 54.8, "LC-ωPBE-D3(BJ)": 63.7, "ωB97M-V in C-PCM": 78.6}, "energy_without_thermal_terms_by_ωB97M-V_kJ_per_mol": 9.4, "centre": "Si2", "centre's_charge": 0.66, "centre's_neighbours": [{"atoms": "Si2–H5", "group": "H, which leaves", "length_ang": 1.487, "bond_order": 0.88, "charge": -0.16}, {"atoms": "Si2–O1", "group": "OH", "length_ang": 1.777, "bond_order": 0.55, "charge": -0.91, "hydrogen_bonds_accepted": 1, "angle_from_the_leaving_atom": 90}, {"atoms": "Si2–Si3", "group": "SiH₃", "length_ang": 2.35, "bond_order": 0.96, "charge": 0.35, "angle_from_the_leaving_atom": 119}, {"atoms": "Si2–Sn4", "group": "SnH₃", "length_ang": 2.606, "bond_order": 0.91, "charge": 0.4, "angle_from_the_leaving_atom": 124}, {"atoms": "Si2–O6", "group": "O(O)", "length_ang": 2.022, "bond_order": 0.34, "charge": -0.51, "hydrogen_bonds_accepted": 1, "angle_from_the_leaving_atom": 76}], "other_changing_bonds": [{"atoms": "O6–H21", "length_ang": 1.569, "bond_order": 0.17}, {"atoms": "O12–H21", "length_ang": 1.021, "bond_order": 0.67}, {"atoms": "O12–H27", "length_ang": 1.232, "bond_order": 0.4}, {"atoms": "O13–H27", "length_ang": 1.188, "bond_order": 0.44}]}, {"point": "intermediate 1", "what": "an adduct", "molecules": "Si₂SnC₂H₁₁O₄⁻ + H₃O⁺ + 2 H₂O", "free_energy_at_25_C_kJ_per_mol": {"ωB97M-V": 63.3, "PBE0-D3(BJ)": 60.3, "r²SCAN-D4": 43.5, "LC-ωPBE-D3(BJ)": 78.3, "ωB97M-V in C-PCM": 68.1}, "energy_without_thermal_terms_by_ωB97M-V_kJ_per_mol": 1.0, "centre": "Si2", "centre's_charge": 0.93, "centre's_neighbours": [{"atoms": "Si2–H5", "group": "H, which leaves", "length_ang": 1.483, "bond_order": 0.86, "charge": -0.18}, {"atoms": "Si2–O1", "group": "OH", "length_ang": 1.701, "bond_order": 0.67, "charge": -0.84, "hydrogen_bonds_accepted": 1, "angle_from_the_leaving_atom": 115}, {"atoms": "Si2–Si3", "group": "SiH₃", "length_ang": 2.35, "bond_order": 0.92, "charge": 0.33, "angle_from_the_leaving_atom": 122}, {"atoms": "Si2–Sn4", "group": "SnH₃", "length_ang": 2.882, "bond_order": 0.6, "charge": 0.12, "angle_from_the_leaving_atom": 87}, {"atoms": "Si2–O6", "group": "O(O)", "length_ang": 1.801, "bond_order": 0.47, "charge": -0.52, "hydrogen_bonds_accepted": 1, "angle_from_the_leaving_atom": 96}]}, {"point": "saddle 2", "what": "Between the two ends of its descents, H26 moves from O11 to O13 and H29 moves from O13 to O1.", "unstable_mode_per_cm": "525i", "that_mode_mostly_changes": ["O13–H26", "O11–H26"], "free_energy_at_25_C_kJ_per_mol": {"ωB97M-V": 72.7, "PBE0-D3(BJ)": 69.1, "r²SCAN-D4": 60.5, "LC-ωPBE-D3(BJ)": 70.7, "ωB97M-V in C-PCM": 82.1}, "energy_without_thermal_terms_by_ωB97M-V_kJ_per_mol": 15.0, "centre": "Si2", "centre's_charge": 0.67, "centre's_neighbours": [{"atoms": "Si2–H5", "group": "H, which leaves", "length_ang": 1.489, "bond_order": 0.87, "charge": -0.17}, {"atoms": "Si2–O1", "group": "OH", "length_ang": 1.812, "bond_order": 0.51, "charge": -0.89, "hydrogen_bonds_accepted": 1, "angle_from_the_leaving_atom": 88}, {"atoms": "Si2–Si3", "group": "SiH₃", "length_ang": 2.35, "bond_order": 0.95, "charge": 0.35, "angle_from_the_leaving_atom": 120}, {"atoms": "Si2–Sn4", "group": "SnH₃", "length_ang": 2.612, "bond_order": 0.91, "charge": 0.4, "angle_from_the_leaving_atom": 124}, {"atoms": "Si2–O6", "group": "O(O)", "length_ang": 1.935, "bond_order": 0.4, "charge": -0.51, "hydrogen_bonds_accepted": 1, "angle_from_the_leaving_atom": 78}], "other_changing_bonds": [{"atoms": "O1–H29", "length_ang": 1.561, "bond_order": 0.18}, {"atoms": "O11–H26", "length_ang": 1.18, "bond_order": 0.45}, {"atoms": "O13–H26", "length_ang": 1.241, "bond_order": 0.39}, {"atoms": "O13–H29", "length_ang": 1.025, "bond_order": 0.66}]}, {"point": "intermediate 2", "what": "an adduct", "molecules": "Si₂SnC₂H₁₂O₄ + 3 H₂O", "free_energy_at_25_C_kJ_per_mol": {"ωB97M-V": 26.9, "PBE0-D3(BJ)": 33.9, "r²SCAN-D4": 32.2, "LC-ωPBE-D3(BJ)": 30.8, "ωB97M-V in C-PCM": 40.4}, "energy_without_thermal_terms_by_ωB97M-V_kJ_per_mol": -21.5, "centre": "Si2", "centre's_charge": 0.58, "centre's_neighbours": [{"atoms": "Si2–H5", "group": "H, which leaves", "length_ang": 1.48, "bond_order": 0.92, "charge": -0.14}, {"atoms": "Si2–O1", "group": "OH₂", "length_ang": 2.181, "bond_order": 0.26, "charge": -0.75, "hydrogen_bonds_accepted": 0, "angle_from_the_leaving_atom": 81}, {"atoms": "Si2–Si3", "group": "SiH₃", "length_ang": 2.348, "bond_order": 0.97, "charge": 0.36, "angle_from_the_leaving_atom": 117}, {"atoms": "Si2–Sn4", "group": "SnH₃", "length_ang": 2.587, "bond_order": 0.92, "charge": 0.53, "angle_from_the_leaving_atom": 119}, {"atoms": "Si2–O6", "group": "O(O)", "length_ang": 1.797, "bond_order": 0.53, "charge": -0.54, "hydrogen_bonds_accepted": 0, "angle_from_the_leaving_atom": 98}], "imaginary_modes_counted_as_real_per_cm": ["5i"]}, {"point": "saddle 3", "what": "Between the two ends of its descents, H5–O6 forms, Si2–H5 breaks, O6–O7 breaks, H21 moves from O1 to O13, H25 moves from O11 to O10 and H29 moves from O13 to O11.", "unstable_mode_per_cm": "590i", "that_mode_mostly_changes": ["H5–O6", "O6–O7"], "free_energy_at_25_C_kJ_per_mol": {"ωB97M-V": 99.8, "PBE0-D3(BJ)": 81.7, "r²SCAN-D4": 51.9, "LC-ωPBE-D3(BJ)": 115.3, "ωB97M-V in C-PCM": 109.2}, "energy_without_thermal_terms_by_ωB97M-V_kJ_per_mol": 48.2, "centre": "Si2", "centre's_charge": 0.74, "centre's_neighbours": [{"atoms": "Si2–H5", "group": "H, which leaves", "length_ang": 1.586, "bond_order": 0.58, "charge": -0.15}, {"atoms": "Si2–O1", "group": "OH₂", "length_ang": 1.839, "bond_order": 0.46, "charge": -0.73, "hydrogen_bonds_accepted": 0, "angle_from_the_leaving_atom": 161}, {"atoms": "Si2–Si3", "group": "SiH₃", "length_ang": 2.35, "bond_order": 0.94, "charge": 0.34, "angle_from_the_leaving_atom": 96}, {"atoms": "Si2–Sn4", "group": "SnH₃", "length_ang": 2.595, "bond_order": 0.91, "charge": 0.46, "angle_from_the_leaving_atom": 94}, {"atoms": "Si2–O6", "group": "O(O)", "length_ang": 1.715, "bond_order": 0.65, "charge": -0.55, "hydrogen_bonds_accepted": 0, "angle_from_the_leaving_atom": 65}], "other_changing_bonds": [{"atoms": "O1–H21", "length_ang": 1.035, "bond_order": 0.63}, {"atoms": "H5–O6", "length_ang": 1.775, "bond_order": 0.18}, {"atoms": "O6–O7", "length_ang": 1.67, "bond_order": 0.69}, {"atoms": "O13–H21", "length_ang": 1.506, "bond_order": 0.2}]}, {"point": "the products' complex", "molecules": "Si₂SnH₈O₂ + C₂H₄O₂ + 3 H₂O", "free_energy_at_25_C_kJ_per_mol": {"ωB97M-V": -420.7, "PBE0-D3(BJ)": -417.4, "r²SCAN-D4": -414.1, "LC-ωPBE-D3(BJ)": -423.2, "ωB97M-V in C-PCM": -420.6}, "energy_without_thermal_terms_by_ωB97M-V_kJ_per_mol": -485.7, "centre": "Si2", "centre's_charge": 1.01, "centre's_neighbours": [{"atoms": "Si2–H5", "group": "H(O), which leaves", "length_ang": 2.906, "bond_order": 0, "charge": 0.39}, {"atoms": "Si2–O1", "group": "OH", "length_ang": 1.654, "bond_order": 0.77, "charge": -0.92, "hydrogen_bonds_accepted": 0}, {"atoms": "Si2–Si3", "group": "SiH₃", "length_ang": 2.352, "bond_order": 0.94, "charge": 0.35}, {"atoms": "Si2–Sn4", "group": "SnH₃", "length_ang": 2.598, "bond_order": 0.9, "charge": 0.43}, {"atoms": "Si2–O6", "group": "OH", "length_ang": 1.665, "bond_order": 0.74, "charge": -0.88, "hydrogen_bonds_accepted": 0}]}], "barrier": {"at_25_C_kJ_per_mol": {"ωB97M-V": 99.8, "PBE0-D3(BJ)": 81.7, "r²SCAN-D4": 60.5, "LC-ωPBE-D3(BJ)": 115.3, "ωB97M-V in C-PCM": 109.2}, "range_over_the_methods_kJ_per_mol": 54.8, "that_range_as_percent_of_ωB97M-V's_barrier": 55, "by_ωB97M-V_it_runs": "from the separate reactants to saddle 3", "its_parts_by_ωB97M-V_kJ_per_mol": {"energy_in_a_vacuum": 60.1, "the_continuum": -11.9, "zero_point_energy": -1.5, "thermal_enthalpy": 1.2, "minus_T_times_entropy": 51.9}, "the_same_rise_by_the_structures'_B3LYP-D4_kJ_per_mol": 80.4}, "rates": [{"celsius": 25, "barrier_by_ωB97M-V_kJ_per_mol": 99.8, "log10_of_the_rate_per_second_with_1_mol_per_L_of_etchant": {"ωB97M-V": -4.7, "PBE0-D3(BJ)": -1.5, "r²SCAN-D4": 2.2, "LC-ωPBE-D3(BJ)": -7.4, "ωB97M-V in C-PCM": -6.3}, "log10_of_the_dilute_rate_constant_from_the_separate_reactants_by_ωB97M-V_L_per_mol_s": -4.7}, {"celsius": 80, "barrier_by_ωB97M-V_kJ_per_mol": 110.0, "log10_of_the_rate_per_second_with_1_mol_per_L_of_etchant": {"ωB97M-V": -3.4, "PBE0-D3(BJ)": -0.7, "r²SCAN-D4": 2.2, "LC-ωPBE-D3(BJ)": -5.7, "ωB97M-V in C-PCM": -4.8}}], "net_reaction": {"about": "That bond's reaction with the neutral reagent, between separate molecules in the continuum with no explicit water, each at 1 mol/L but for water, which is pure. The path's own products may differ from these, as by taking up water. Against eight measured equilibria, ωB97M-V's net reactions are 28 kJ/mol (109%) too favourable for the four in which HF replaces a borate's OH, and 6 (47%) off on average for the rest.", "smiles": "CC(=O)OO + O[SiH]([SiH3])[SnH3] >> CC(=O)O + O[Si](O)([SiH3])[SnH3]", "free_energy_at_25_C_kJ_per_mol": {"ωB97M-V": -435.0, "PBE0-D3(BJ)": -424.5, "r²SCAN-D4": -420.4, "LC-ωPBE-D3(BJ)": -436.2, "CCSD(T)": -442.7, "ωB97M-V in C-PCM": -430.7}, "energy_without_thermal_terms_by_ωB97M-V_kJ_per_mol": -442.9}, "other_saddles_or_held_points": {"about": "These are the structures' own B3LYP-D4 energies, with no thermal terms, above the reactants' complex. None is on the paths above.", "list": [{"between": ["the reactants' complex", "the products' complex"], "is_a_saddle": true, "energy_kJ_per_mol": 75.0, "changing_bonds_ang": ["Si–H 1.58", "Si–O 2.91", "H–O 1.43", "O–O 1.75", "O–H 1.02"]}, {"between": ["the products' complex", "intermediate 1"], "is_a_saddle": true, "energy_kJ_per_mol": 76.2, "changing_bonds_ang": ["Si–H 1.53", "H–O 1.83", "O–O 1.68"]}]}, "starts_in_the_search": 10414, "series": ["Si(SiH₃)(OH)R–H, in which what changes is the group R on the centre", "Si(SiH₃)(SnH₃)(OH)–H with each etchant"], "structures_ang": {"the separate cluster": ["O 0.181 2.205 0.418", "Si -0.113 0.792 -0.434", "Si -2.020 -0.322 0.376", "Sn 1.940 -0.792 -0.400", "H 0.368 2.132 1.366", "H -0.350 1.253 -1.826", "H -2.270 -1.538 -0.446", "H -1.803 -0.744 1.786", "H -3.230 0.543 0.328", "H 3.353 -0.014 -0.996", "H 2.283 -1.332 1.196", "H 1.662 -2.184 -1.368"], "the reactants' complex": ["O 1.038 0.539 -0.652", "Si 0.584 2.060 -0.144", "Si 0.852 2.193 2.185", "Sn -1.854 2.584 -0.851", "H 1.468 3.084 -0.776", "O 1.589 -2.052 2.304", "O 0.364 -1.355 2.054", "C -0.304 -1.809 0.972", "C -1.603 -1.084 0.806", "O 0.118 -2.697 0.257", "O 3.046 -0.855 0.502", "O -0.111 -0.358 -2.862", "O -1.030 -2.861 -2.271", "H 0.629 0.172 -1.491", "H -0.265 1.530 2.903", "H 2.135 1.583 2.625", "H 0.860 3.632 2.566", "H -2.078 4.271 -1.104", "H -3.003 2.088 0.325", "H -2.260 1.792 -2.325", "H 2.224 -1.595 1.654", "H -1.689 -0.231 1.489", "H -2.418 -1.798 1.000", "H -1.684 -0.746 -0.237", "H 2.347 -0.332 0.030", "H 3.658 -0.195 0.861", "H -0.466 -1.271 -2.705", "H -0.896 0.202 -2.972", "H -0.601 -3.567 -2.777", "H -0.650 -2.924 -1.366"], "saddle 1": ["O -1.142 1.849 1.920", "Si -0.443 0.413 1.142", "Si 0.961 -0.354 2.864", "Sn 0.802 1.698 -0.753", "H -1.803 -0.171 0.997", "O -0.136 -1.305 0.121", "O 1.186 -1.433 -0.425", "C 1.822 -2.559 -0.051", "C 3.214 -2.588 -0.611", "O 1.324 -3.413 0.656", "O -3.023 2.485 0.075", "O -1.754 -1.136 -1.893", "O -2.612 1.115 -2.105", "H -0.522 2.559 2.147", "H 1.318 0.749 3.802", "H 0.303 -1.421 3.672", "H 2.238 -0.921 2.350", "H 0.305 3.356 -0.826", "H 0.581 1.087 -2.351", "H 2.515 1.769 -0.532", "H -1.106 -1.241 -1.111", "H 3.376 -1.799 -1.356", "H 3.400 -3.577 -1.053", "H 3.917 -2.448 0.226", "H -2.486 -1.755 -1.737", "H -2.346 2.356 0.793", "H -2.193 0.013 -1.960", "H -1.960 1.613 -2.626", "H -2.739 1.628 -1.233", "H -2.996 3.431 -0.139"], "intermediate 1": ["O 1.448 -0.873 -0.446", "Si 0.169 -0.452 -1.486", "Si -1.764 -1.766 -1.719", "Sn 1.308 -2.034 -3.609", "H 0.421 0.733 -2.341", "O -0.686 0.443 -0.176", "O 0.167 1.470 0.431", "C -0.515 2.485 0.985", "C -1.990 2.571 0.782", "O 0.163 3.269 1.637", "O 1.487 -0.659 2.134", "O 2.269 1.714 2.735", "O -1.070 -0.719 2.321", "H 2.147 -1.428 -0.821", "H -2.134 -1.775 -3.160", "H -2.966 -1.356 -0.937", "H -1.422 -3.159 -1.322", "H 3.061 -2.094 -3.772", "H 0.904 -1.417 -5.206", "H 0.957 -3.736 -3.877", "H -1.451 -1.611 2.336", "H -2.358 3.505 1.220", "H -2.474 1.710 1.268", "H -2.230 2.518 -0.290", "H 1.543 -0.735 1.119", "H 0.482 -0.722 2.328", "H 1.796 0.289 2.392", "H 2.307 1.871 3.692", "H 1.611 2.357 2.387", "H -1.180 -0.400 1.397"], "saddle 2": ["O 1.795 -1.836 -0.768", "Si 0.642 -0.442 -0.663", "Si 0.644 0.073 -2.956", "Sn -1.367 -1.914 0.126", "H 1.605 0.221 0.259", "O -0.307 1.169 -0.166", "O -1.672 1.189 -0.642", "C -2.074 2.375 -1.138", "C -1.107 3.514 -1.145", "O -3.225 2.419 -1.543", "O 1.478 -0.837 3.213", "O -0.406 0.820 2.536", "O 2.105 -2.601 1.680", "H 1.519 -2.582 -1.324", "H 0.590 -1.173 -3.773", "H 1.901 0.781 -3.337", "H -0.489 0.937 -3.384", "H -2.309 -1.279 1.428", "H -0.853 -3.480 0.662", "H -2.513 -2.246 -1.126", "H 0.744 -0.199 2.899", "H -1.597 4.394 -1.577", "H -0.771 3.727 -0.119", "H -0.215 3.247 -1.729", "H 2.264 -0.295 3.398", "H 1.764 -1.676 2.434", "H -1.248 0.362 2.689", "H -0.406 1.016 1.562", "H 2.016 -2.341 0.692", "H 1.493 -3.344 1.815"], "intermediate 2": ["O -1.862 -0.930 -1.503", "Si 0.093 -0.164 -0.914", "Si -0.944 0.475 1.094", "Sn 0.953 -2.577 -1.274", "H -0.147 0.705 -2.088", "O 1.793 0.321 -0.589", "O 1.871 1.763 -0.416", "C 2.518 2.122 0.707", "C 2.560 3.615 0.840", "O 2.986 1.330 1.502", "O -3.601 1.112 -1.868", "O -2.841 -2.888 0.104", "O 2.231 -1.271 2.318", "H -2.545 -0.222 -1.643", "H -1.391 -0.733 1.838", "H -0.048 1.258 1.984", "H -2.152 1.300 0.818", "H -0.302 -3.746 -1.215", "H 2.104 -3.021 -0.071", "H 1.741 -2.738 -2.794", "H -2.272 -1.621 -0.920", "H 3.577 3.915 1.132", "H 2.260 4.122 -0.085", "H 1.871 3.898 1.653", "H -3.664 1.584 -1.021", "H -4.514 0.859 -2.077", "H -2.156 -3.567 -0.018", "H -2.742 -2.609 1.028", "H 2.166 -1.880 1.566", "H 2.458 -0.410 1.912"], "saddle 3": ["O -0.074 0.582 1.086", "Si 0.086 1.572 -0.455", "Si 1.198 3.401 0.516", "Sn -2.472 1.925 -0.716", "H 0.399 1.971 -1.958", "O 1.006 0.423 -1.335", "O 1.539 -0.924 -0.504", "C 1.128 -2.039 -1.052", "C 1.598 -3.256 -0.290", "O 0.416 -2.115 -2.054", "O -2.302 -1.896 -1.470", "O 2.113 0.034 2.375", "O -1.629 -1.427 1.106", "H 0.774 0.348 1.594", "H 2.676 3.233 0.417", "H 0.835 4.636 -0.232", "H 0.861 3.611 1.950", "H -2.799 3.535 -1.238", "H -3.408 1.662 0.707", "H -3.149 0.903 -1.933", "H -0.704 -0.239 1.098", "H 0.734 -3.644 0.273", "H 2.409 -3.023 0.411", "H 1.917 -4.027 -1.007", "H -1.387 -1.949 -1.820", "H -2.656 -1.064 -1.825", "H 2.474 0.806 2.841", "H 2.789 -0.206 1.721", "H -1.941 -1.607 0.177", "H -2.430 -1.227 1.616"], "the products' complex": ["O 1.575 -0.623 -1.707", "Si 0.425 0.565 -1.696", "Si 1.175 2.199 -3.212", "Sn -1.928 -0.373 -2.273", "H -0.869 0.807 0.894", "O 0.270 1.198 -0.164", "O -1.634 0.715 1.549", "C -2.003 -0.536 1.747", "C -3.200 -0.676 2.640", "O -1.426 -1.495 1.236", "O 3.037 -0.813 1.866", "O 2.450 1.748 1.191", "O 1.100 -2.173 0.460", "H 1.468 -1.308 -0.997", "H 2.486 2.765 -2.792", "H 0.184 3.306 -3.285", "H 1.326 1.617 -4.573", "H -3.175 0.278 -1.285", "H -1.983 -2.085 -2.112", "H -2.352 -0.020 -3.904", "H 1.110 1.463 0.329", "H -3.027 -0.132 3.581", "H -4.069 -0.210 2.147", "H -3.410 -1.732 2.843", "H 2.941 -0.992 2.814", "H 2.336 -1.353 1.428", "H 3.171 2.080 0.635", "H 2.727 0.834 1.465", "H 0.188 -1.911 0.736", "H 1.104 -3.142 0.440"]}, "run_times": ["search by a learned potential (OrbMol-v2) plus a model of solvation, 2 runs (30 atoms): 388 to 811 s each on 32 vCPUs (AMD EPYC, Intel Xeon).", "convergence of saddles, with the descents to their ends, by B3LYP-D4 in C-PCM water, in PySCF, 6 runs (30 atoms): 608 to 1,141 s each on 16 vCPUs (AMD EPYC, Intel Xeon).", "relaxation of the lowest candidates by B3LYP-D4 in C-PCM water, in PySCF, 5 runs (30 atoms): 82 to 834 s each on 16 vCPUs (AMD EPYC, Intel Xeon).", "vibrations by B3LYP-D4 in C-PCM water, in PySCF, 10 runs (30 atoms): 681 to 1,264 s each on 32 vCPUs (AMD EPYC, Intel Xeon).", "def2-TZVPD single points in PySCF, in four functionals in SMD water, and in ωB97M-V also in C-PCM and a vacuum, 10 runs (30 atoms): 560 to 1,021 s each on 8 vCPUs (AMD EPYC, Intel Xeon).", "search by a learned potential (OrbMol-v2) plus a model of solvation, 4 runs (12 to 18 atoms): 74 to 634 s each on 16 vCPUs (AMD EPYC, Intel Xeon).", "relaxation of the lowest candidates by B3LYP-D4 in C-PCM water, in PySCF, 5 runs (8 to 18 atoms): 30 to 246 s each on 4 vCPUs (AMD EPYC).", "vibrations by B3LYP-D4 in C-PCM water, in PySCF, 3 runs (8 to 12 atoms): 50 to 237 s each on 4 vCPUs (AMD EPYC).", "vibrations by B3LYP-D4 in C-PCM water, in PySCF, 2 runs (13 to 18 atoms): 119 to 214 s each on 16 vCPUs (AMD EPYC).", "search by a learned potential (OrbMol-v2) plus a model of solvation, 2 runs (8 to 9 atoms): 22 to 279 s each on 4 vCPUs (AMD EPYC).", "def2-TZVPD single points in PySCF, in four functionals in SMD water, and in ωB97M-V also in C-PCM and a vacuum, 5 runs (8 to 18 atoms): 44 to 325 s each on 4 vCPUs (AMD EPYC)."]}